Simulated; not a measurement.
{"formula": "Ta2Ni21B6", "space_group": "Fm-3m", "property": "optical response and colour of a metal", "method": {"name": "r²SCAN", "program": "dft", "known_error": "In our tests on 21 metals, its reflectance near 633 nm missed the measured one by 4 percentage points in the median, but by 19 to 28 in copper, TiN and AuAl₂, and in an earlier test by 38 in VN."}, "notes": ["The spectrum is that of independent particles, without local fields or spin–orbit coupling. The free electrons' damping isn't calculated, but taken as 0.1 eV. The transitions between bands are smeared by 0.1 eV, and their lifetimes, which would smooth peaks and dips, are left out.", "A reflectance is a flat surface's at normal incidence, and the colour is that of its mirror reflection in daylight. They and ε are means over polarisations. The film is free-standing and has that mean ε, and the sunlight is AM1.5G. The sphere is far smaller than the wavelength, and a value for a range is a mean over photon energy. The dip is the lowest clear local minimum from 390 to 750 nm, and its place is only rough.", "The lowest plasmon is taken as the first energy at which ε₁ rises through zero with an ε₂ under 2, or under 5 if that zero is sharp. The strongest peak of energy loss can lie far higher. Over 8 eV ε₁ often grazes zero, so the plasmon can be many eV wide, and another zero could have counted. Its energy hasn't been tested against measurement."], "structure": {"cell": {"a": 10.424}, "sites": [["Ta", "8c", 0.25, 0.25, 0.25], ["Ni", "4a", 0, 0, 0], ["Ni", "32f", 0.3841, 0.3841, 0.3841], ["Ni", "48h", 0, 0.1703, 0.1703], ["B", "24e", 0.2679, 0, 0]], "relaxed_in": "r²SCAN", "starting_structure": "a calculated one from the Materials Project"}, "values": {"unscreened_plasma_energy_of_free_electrons_eV": 2.74, "interband_onset_eV": null, "reflectance_percent": {"450 nm": 52, "550 nm": 56, "633 nm": 57, "650 nm": 56}, "permittivity_at_633_nm": {"ε1": 1.5, "ε2": 26}, "dip_in_reflectance": {"wavelength_nm": 690, "reflectance_percent": 53}, "interband_ε2": {"0.5 eV": 79, "0.75 eV": 60, "1 eV": 35, "1.25 eV": 28, "1.5 eV": 30, "2 eV": 26, "3 eV": 14, "5 eV": 8.4}, "colour_CIELAB": {"L*": 80, "a*": -1, "b*": 5, "C*": 5}, "sunlight_absorbed_by_an_opaque_piece_percent": 40, "daylight_through_a_10_nm_film_percent": 20, "absorption_of_a_small_sphere_in_water_um2_per_um3": {"400 to 700 nm": 14, "700 to 1350 nm": 5.0}, "mean_interband_ε2_from_800_to_2500_nm": 43}, "ground_state": {"method": "r²SCAN", "program": "dft", "energy_above_hull_meV_per_atom": 0, "magnetic_order": "none"}, "notes_on_the_results": {"notes": ["The mean ε₁ first rises through zero at 1.22 eV, but with an ε₂ of 28 that is too damped to count as a plasmon. The lowest zero that is sharp, or has little loss, is the plasmon at 9.65 eV.", "The mean ε₂ of the transitions between bands is already over 1 at 0.3 eV, the lowest energy that is looked at, so no onset is given. A clear window, in which it stays under 1 just above the plasmon, is looked for only where the plasmon lies under 5 eV.", "The absorption of a small sphere of it in water has no strong, clear peak between 0.5 and 5 eV, but rises to 59 μm² per μm³ by 5 eV. The sphere's plasmon needs ε₁ near −3.5 and a small ε₂."]}, "run_times": {"this_property": ["r²SCAN single point with independent-particle optics (29 atoms, 6×6×6 k-mesh, 212 empty bands): 17 min on 16 vCPUs (AMD EPYC)."]}}